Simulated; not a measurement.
{"formula": "Sc2Co3", "space_group": "Immm", "property": "Bader charges", "method": {"name": "r²SCAN, with Bader's analysis of the density", "program": "our DFT code", "known_error": "In our tests on over 100 crystals, our DFT code's and VASP's mean charges of an element differed by 0.01 e in the median, and by about 0.3 e at most, in perchlorates, where our DFT code's match a calculation with all the electrons."}, "notes": ["Sites are numbered by element in the order of the structure's list, and are given only where an element's atoms differ by 0.05 e or more.", "A Bader charge is not an oxidation state: in a salt it's usually smaller, and in an alloy it also counts how the atoms share the space.", "Our own script averages the atoms' charges, and gives any maximum of the density on a bond between two like atoms of a non-metal or metalloid to those atoms.", "Electrons between the atoms, as in an electride, count as an atom's unless the density has a maximum there.", "The remaining notes are on the crystal's structure and ground state.", "r²SCAN puts the magnetic metals Cr, Fe and Co too low in energy beside many of their compounds, so one that has been made can seem unstable, most of all where that element is among its competing phases.", "r²SCAN can give a metal moments that are too large, or that the real one lacks, and can choose the wrong order."], "caution": "The crystal's structure or ground state is in some doubt; see the notes after the results.", "values": {"mean_charges_e": {"Sc": 1.49, "Co": -1.0}, "charges_of_unlike_sites_e": {"Co1": -0.76, "Co2": -1.11}, "mean_basin_volumes_Å3": {"Sc": 11.4, "Co": 17.9}}, "structure": {"cell": {"a": 4.042, "b": 4.742, "c": 8.005}, "sites": [["Sc", "4i", 0, 0, 0.3046], ["Co", "2b", 0, 0.5, 0.5], ["Co", "4g", 0, 0.2595, 0]], "relaxed_in": "r²SCAN", "starting_structure": "a calculated one from the Alexandria database"}, "ground_state": {"method": "r²SCAN", "program": "our DFT code", "energy_above_hull_meV_per_atom": 66, "magnetic_order": "antiferromagnetic", "kind_of_order_is_decided_in_this_method": false}, "notes_on_the_results": {"notes": ["The remaining notes are on the crystal's structure and ground state.", "The magnetic order is undecided, since the lowest states are too close to rank with confidence.", "Against the structure on which the magnetic orders were first compared, the lowest one's relaxation strains the crystal by up to 3.6%."]}, "run_times": {"this_property": ["Our DFT code, r²SCAN single point with Bader charges (10 atoms, 540 k-points, spin-polarised): 30 s on 16 vCPUs (Intel Xeon)."]}}